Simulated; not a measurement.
{"formula": "Mg2ZrIr2", "space_group": "Cmmm", "property": "Mössbauer parameters", "of": {"nucleus": "193Ir"}, "method": {"name": "r²SCAN", "program": "dft", "known_error": "These runs use's own PAW data, which differ from the ground state's."}, "notes": ["Spin–orbit coupling is left out, which can move the gradients at and beside Ir. In our tests it moved some heavy elements' by next to nothing, and Bi's in Bi₂Se₃ by over half."], "values": {"sites": {"Ir": {"isomer_shift_mm_per_s": 0.76, "quadrupole_splitting_mm_per_s": 0.51, "Vzz_1e21_V_per_m2": 3.17, "asymmetry": 0.47, "Vzz_axis": "along b"}}}, "structure": {"cell": {"a": 3.155, "b": 18.831, "c": 3.133}, "sites": [["Mg", "4i", 0, 0.1742, 0], ["Zr", "2a", 0, 0, 0], ["Ir", "4j", 0, 0.411, 0.5]], "relaxed_in": "r²SCAN", "starting_structure": "a calculated one from the Alexandria database"}, "ground_state": {"method": "r²SCAN", "program": "dft", "energy_above_hull_meV_per_atom": 103, "magnetic_order": "none"}, "notes_on_the_results": {"notes": ["The parameters are for atoms at rest. Velocities are for the γ ray of 73 keV. The splitting has the sign of eQVzz, for the ground level's tabulated quadrupole moment Q of +751 mb (Stone, IAEA, INDC(NDS)-0833, 2021).", "At Ir, a coarser mesh of k-points changes the quadrupole splitting by 0.04 mm/s.", "By Löwdin's projections in the DFT code, Ir's d orbitals hold 8.30 electrons, and dxy + dx²−y² − (dxz + dyz)/2 − dz² is −0.19, with z along the axis of Vzz. These counts move charge from anions to cations, so they compare only between sites with like neighbours, and to about 0.03 electron. A positive imbalance makes Vzz more positive, but uneven p orbitals, which aren't counted, often outweigh it.", "The isomer shift is against Ir metal, from the density at the nucleus by a straight line that is fitted to the measured shifts of 7 sites. So few sites make the known error itself unsure, and five of them are complex ions, which we calculated in salts of our own choice."]}, "run_times": {"this_property": ["r²SCAN single point with electric field gradients (5 atoms, 4,104 k-points): 1.7 min on 4 vCPUs (Intel Xeon).", "r²SCAN single point with electric field gradients on a coarser k-mesh as a check (5 atoms, 2,080 k-points): 30 s on 4 vCPUs (Intel Xeon).", "r²SCAN single point (5 atoms, 960 k-points): 9 s on 4 vCPUs (AMD EPYC).", "Together these used 9.5 vCPU-minutes."]}}